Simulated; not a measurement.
{"formula": "Cd2Si2AsP3", "space_group": "C2", "property": "point defect", "of": {"defect": "Si vacancy"}, "method": {"name": "HSE06 supercell at one k-point, with the atoms held where r²SCAN left them after a search in PBEsol, and corrected for its size", "program": "VASP 6.6.1, with our DFT code for the band gap and the permittivities, and pydefect 0.10.1 for the correction", "known_error": "This sort of defect wasn't checked systematically, but donors' levels deeper than 0.1 eV were 0.3 eV from measured ones on average, and anion vacancies' 0.5 eV."}, "notes": ["Charges from +4 to −4 were calculated, in a supercell of 48 atoms whose images lie 10.5 Å apart. There, at one mean-value k-point, away from Γ, VASP relaxed 61 defect structures with PBEsol, and then, with r²SCAN, the best at each charge that the defect held. A relaxation stops, often at its first step in the second functional, once it is predicted to gain under 4 meV more in the first or 8 meV in the second, and that gain is counted. One that runs out of steps may have up to 50 meV left. The size correction (after Kumagai and Oba) uses a static permittivity of 12.1 to 12.8 by axis.", "The remaining notes are on the crystal's structure and ground state.", "The gap in r²SCAN is typically 20 to 30% too narrow, by our tests."], "caution": "Some of these results are doubtful; see the notes after them.", "structure": {"cell": {"a": 12.007, "b": 5.73, "c": 5.77, "beta": 118.15}, "sites": [["Cd", "4c", 0.1289, 0, 0.8713], ["Si", "4c", 0.1271, 0.4871, 0.3822], ["As", "2a", 0, 0.7016, 0], ["P", "2b", 0, 0.2861, 0.5], ["P", "4c", 0.2497, 0.2394, 0.2969]], "relaxed_in": "r²SCAN", "starting_structure": "a calculated one from the Open Quantum Materials Database"}, "values": {"host_band_gap_eV": 1.91, "stable_charges": [2, 1, 0, -2, -4], "further_charges_may_be_stable": true, "transition_levels": [{"charges": "+2/+1", "above_valence_band_eV": 0.57, "below_conduction_band_eV": 1.34}, {"charges": "+1/0", "above_valence_band_eV": 0.67, "below_conduction_band_eV": 1.24}, {"charges": "0/-2", "above_valence_band_eV": 1.57, "below_conduction_band_eV": 0.34}, {"charges": "-2/-4", "above_valence_band_eV": 1.72, "below_conduction_band_eV": 0.19}]}, "ground_state": {"method": "r²SCAN", "program": "our DFT code", "energy_above_hull_meV_per_atom": 3, "magnetic_order": "none"}, "notes_on_the_results": {"notes": ["VASP then ran HSE06 on eight of the defect's structures and on the perfect cell, with the atoms held. Those are the states that were stable in r²SCAN or might become so, and the hybrid hasn't tested any other charge. The valence-band top is the perfect cell's highest level, moved by r²SCAN's step from its k-point to the true top, and the gap of 1.9 eV is HSE06's by our DFT code.", "As the Fermi level rises through the gap, the defect's charge goes from +2 to +1, then 0, then −2, then −4. (+2/+1) lies 0.57 eV above the valence-band top and 1.34 eV below the conduction-band bottom. (+1/0) lies 0.67 eV above the valence-band top and 1.24 eV below the conduction-band bottom. (0/−2) lies 1.57 eV above the valence-band top and 0.34 eV below the conduction-band bottom. It takes more than one electron at once (negative U), and there the charge −1 lies 0.16 eV higher. (−2/−4) lies 1.72 eV above the valence-band top and 0.19 eV below the conduction-band bottom. It takes more than one electron at once, but there the charge −3 lies 0.07 eV higher, so near that a negative U isn't shown.", "Counting from the valence-band top, the study from r²SCAN's energies, in the same gap, has (+2/+1) at 0.51 eV; (+1/0) at 0.65 eV; (0/−2) at 1.50 eV; (−2/−3) at 1.63 eV; (−3/−4) at 1.65 eV.", "At a charge of −4, its 3 nearest P (at first 2.26 Å away) move about 0.15 Å inwards, and its nearest As (at first 2.35 Å away) moves about 0.3 Å inwards. At a charge of −2, one As atom nearby moves 1.7 Å towards the site, and then has 2 P at 2.37 Å and 1 Cd at 2.73 Å. At a charge of 0, one As atom nearby moves 2.1 Å, into the empty site, and then has 3 P at 2.36 Å. At a charge of +1, with one unpaired electron and 50% of the atoms' spin on one Si, one As atom nearby moves 2.1 Å, into the empty site, and then has 3 P at 2.36 Å. At a charge of +2, one As atom nearby moves 2.0 Å, into the empty site, and then has 3 P at 2.36 Å.", "At a charge of −2 or above, the vacancy's holes can bond the anions around it in many ways. So further starting structures brought those anions together, or moved one towards the empty site. The most promising new structures, if any, were also relaxed in r²SCAN, and count where it finds them clearly lower. A still lower one isn't ruled out. That near the conduction-band bottom, and at so high a charge, (−2/−4) may not lie in the gap at all, given the error of the correction for the cell's size.", "At a charge of 0, +1 and +2 it has in effect become As on Si's site beside a vacancy of As. No barrier to that change was calculated, so a plain vacancy may persist, with other levels. Only the nearest neighbours are listed, so longer bonds may be left out.", "The charge +1 is stable by only 0.05 eV, which is within this method's error, so it may not be stable at all."]}, "run_times": {"this_property": ["Our DFT code, r²SCAN single point (8 atoms, 60 k-points): 8 s on 4 vCPUs (AMD EPYC).", "Our DFT code, HSE06 single point with band energies (8 atoms, 60 k-points, bands at 5 k-points): 96 s on 16 vCPUs (AMD EPYC).", "Our DFT code, r²SCAN single point with band energies (8 atoms, 5×5×5 k-mesh, bands at 4 k-points): 11 s on 4 vCPUs (AMD EPYC).", "Our DFT code, r²SCAN DFPT Γ-point phonons, permittivity and Born charges with their ground state (8 atoms, 96 k-points, further k-points of its own for the field's response): 45 s on 16 vCPUs (AMD EPYC).", "pydefect, finite-size charge corrections, 66 runs: 1 to 4 s each on 4 vCPUs, summing to 2.6 min.", "Its runs, timed or not, include those on the perfect crystal, and the semilocal search for the defect's structures."]}}